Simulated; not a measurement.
{"formula": "CaLa12Ni6", "space_group": "Im-3", "property": "relaxed structure and formation energy", "method": {"name": "r²SCAN", "program": "dft", "known_error": "On alloys and other crystals with few anions or none in our tests, it missed measured formation enthalpies by 0.05 eV per atom and volumes by 1.5% on average. Its competing phases and elements may have used any of our builds. Put on one zero, their energies agreed within 0.13 meV per atom in nine of ten, but about one magnetic run in fifty ended in another state."}, "notes": ["A learned potential took the relaxation's first steps, and DFT finished it. No distortion of lower symmetry was looked for, except any that an order of spins or orbitals brings, so the crystal may be unstable against one.", "The hull is built from a list of measured and predicted phases of these elements, in the same method. Most of those were relaxed by a learned potential and then loosely by DFT, which in a few left the potential's cell as it was.", "In our tests the cohesive energies of 22 transition metals missed by 0.4 eV per atom on average, and a compound carries its elements' errors in proportion.", "The states at the Fermi level are averaged over about 0.1 eV.", "The formation energy is relative to fcc Ca, double hcp La and ferromagnetic fcc Ni.", "Our list of phases has no other structure of this formula, so none was compared."], "caution": "Some of these results are doubtful; see the notes after them.", "structure": {"cell": {"a": 10.405}, "sites": [["Ca", "2a", 0, 0, 0], ["La", "24g", 0, 0.1864, 0.3198], ["Ni", "12e", 0.1222, 0, 0.5]], "relaxed_in": "r²SCAN", "before_relaxation": {"source": "a calculated one from the Alexandria database", "space_group": "Im-3", "cell": {"a": 10.405}, "sites": [["Ca", "2a", 0, 0, 0], ["La", "24g", 0, 0.1864, 0.3178], ["Ni", "12e", 0.1223, 0, 0.5]]}}, "values": {"formation_energy_eV_per_atom": -0.178, "energy_above_hull_meV_per_atom": 22, "cohesive_energy_eV_per_atom": 4.24, "band_gap_eV": 0.0, "states_at_fermi_level_per_eV_per_atom": 1.33, "unenhanced_sommerfeld_coefficient_mJ_per_K2_per_mol_of_atoms": 3.14, "density_g_per_cm3": 6.07, "volume_Å3_per_atom": 29.64, "magnetic_order": "ferromagnetic", "kind_of_order_is_decided_in_this_method": false, "net_moment_μB_per_formula_unit": 1.65, "dimensions_of_bonding": 3, "is_polar": false, "nearest_neighbours_Å": {"Ni–Ni": 2.54, "La–Ni": 2.74, "Ca–La": 3.85}, "neighbours": {"Ca": "12 La at 3.85 Å [icosahedron]", "La": "3 Ni (1 at 2.74 and 2 at 2.98 Å), 6 La (1 at 3.75, 4 at 3.76 and 1 at 3.88 Å) and 1 Ca at 3.85 Å [1 more Ni at 3.86 Å]", "Ni": "1 Ni at 2.54 Å and 6 La (2 at 2.74 and 4 at 2.98 Å)"}, "lowest_mixture_of_other_formulas": [{"formula": "La7Ni3", "space_group": "P6_3mc", "share_of_atoms": 0.789, "formation_energy_eV_per_atom": -0.2, "structure_is_from": "the Materials Project"}, {"formula": "LaNi", "space_group": "Cmcm", "share_of_atoms": 0.158, "formation_energy_eV_per_atom": -0.264, "structure_is_from": "the Materials Project"}, {"formula": "Ca", "share_of_atoms": 0.053}], "energy_above_that_mixture_meV_per_atom": 22}, "notes_on_the_results": {"notes": ["The relaxed crystal is itself among the listed phases, one from Alexandria.", "The magnetic order is undecided, since a rougher run with opposed spins, which are slight within the atomic spheres, ended near or below parallel spins and wasn't followed up. DFT often gives a metal weak moments that the real one lacks, so this one's may not be real."]}, "run_times": {"relaxation_and_ground_state": ["The learned potential PET-OMat, first guess at the structure, which DFT may not use (19 atoms): 10 s on 4 vCPUs (AMD EPYC).", "r²SCAN single point, 6 runs: from 8 s (19 atoms, 4×4×4 k-mesh, light settings) to 12 min (38 atoms, 32 k-points, spin-polarised, light settings) on 4 vCPUs, summing to 19 min.", "r²SCAN single point (76 atoms, 16 k-points, spin-polarised, light settings): 13 min on 16 vCPUs (Intel Xeon 6975P-C).", "r²SCAN single point (38 atoms, 108 k-points, spin-polarised): 7 s on one H100 GPU.", "r²SCAN relaxation, 2 runs (19 atoms, 5×5×5 k-mesh, spin-polarised, 6 steps): 3.3 to 7.7 min each on 4 vCPUs (Intel Xeon).", "r²SCAN single point with band energies (19 atoms, 6×6×6 k-mesh, bands at 35 k-points, spin-polarised): 9.2 min on 4 vCPUs (Intel Xeon Platinum 8175M).", "Together these used 6.0 vCPU-hours and 7 s of an H100."]}}